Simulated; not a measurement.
{"material": "amorphous As₁₅Se₈₅", "family": "selector and phase-change alloys", "design": {"base": "Se", "second": "As", "second_percent": 15, "third": null, "third_percent": 0, "fourth": null, "fourth_percent": 0}, "nominal_atomic_percent": {"As": 15.0, "Se": 85.0}, "method": "One cell of this glass, which learned potentials quenched from the melt and DFT then relaxed. One cell's values scatter about the glass's. The melts were cooled under a load, which was chosen to bring six trial glasses near their measured densities. So fast a quench leaves more disorder than a real glass has, and the composition may really crystallise or unmix. The cells were relaxed in r²SCAN+rVV10 at one k-point, without spin, first by VASP and then more tightly by our DFT code, which moved this cell's atoms by up to 1.41 Å. The density, the neighbours, the spectrum and HSE06's levels are our DFT code's, of the cells as it left them. The moduli, the formation energy and any dielectric constant are VASP's, of the cells as VASP had left them. A cell counts as relaxed if no force is over 0.15 eV/Å. A learned potential proposes how the ions follow a strain or a field, and directions in which it slides are pinned. That can leave one cell's modulus a fifth too high. The moduli are Voigt's averages, an upper bound. Neighbours are counted within 0.4 Å of the sum of their covalent radii but not across four-membered rings, and their means are over the atoms. The mean bond length averages each kind of bond's median. The formation energy is from the elements' crystals and molecules, whose runs had their own cutoff and k-meshes, with no correction. The electrons' responses are plain r²SCAN's. The spectrum is our DFT code's, of independent electrons on a 2×2×2 mesh, with the empty bands raised by HSE06's shift. Tauc's line is fitted where α is 100,000 to 400,000 per cm. The index is at 1550 nm, from that spectrum alone. The index leaves out the defects' absorption, below the Tauc gap or under 0.25 eV in r²SCAN. From that cut up to the foot of the range of Tauc's fit, or to 0.2 eV above the cut if that is higher, ε₂ is capped by a curve of Tauc's form, (1 − cut/E)², which is scaled to meet the spectrum there, so that ε₂ falls to zero with no step. That shape is a choice. The cut, and the share of ε₂ that the cap keeps, are the whole glass's. A nearly gapless cell's index can be a fifth from the others'. In plain r²SCAN this cell's gap is 0.81 eV at Γ, but 0.73 eV on the spectrum's mesh, so a gap at Γ overstates its band gap.", "check_against_measurements": {"summary": "Against measurements on chalcogenide films and glasses, this method's mean error, and its root-mean-square error in a change, were: density 3% low and 4% (32 cases, and 1 with no value); Young's modulus 14% low and 20% (32 cases); index 7% high and 11% (18 cases); dielectric constant κ 4% high and 24% (8 cases, and 2 with no value); Tauc gap 22% low and 29% (27 cases). Over amorphous materials of all sorts, they were 1% high and 2% for 50 bond lengths, and 1% high and 13% for 53 coordination numbers. Between like materials the Tauc gap did no better than predicting no change. There were too few cases to judge dielectric constant κ. No formation energy or thermal conductivity was compared. The check didn't have the cap on the spectrum, or our DFT code's relaxation, spectra and levels, so the errors with those are untested.", "properties": {"density": {"bar": "met", "least_change_taken_as_resolved": "10%"}, "Young's modulus": {"bar": "missed, with an error in a change of 20%, against a bar of 13% and 44% for predicting no change", "least_change_taken_as_resolved": "22%"}, "refractive index": {"bar": "missed, with an error in a change of 11%, against a bar of 3.5% and 22% for predicting no change", "least_change_taken_as_resolved": "13%"}, "mean bond length": {"bar": "missed, with an error in a change of 2.7% among films, against a bar of 2% and 22% for predicting no change", "least_change_taken_as_resolved": "4%"}, "mean coordination number": {"bar": "missed, with an error in a change of 13% (15% among films), against a bar of 10% and 69% for predicting no change", "least_change_taken_as_resolved": "17%"}}, "failed": {"Tauc gap, between like materials": "an error in a change of 29%, against a bar of 9% and 24% for predicting no change"}}, "atoms_in_the_cell": {"As": 14, "Se": 83}, "density_g_per_cm3": 4.236, "youngs_modulus_gpa": null, "mean_coordination": 2.165, "mean_bond_length_angstrom": 2.382, "formation_energy_ev_per_atom": 0.046, "static_dielectric_constant": 7.886, "refractive_index": 2.646, "tauc_gap_ev": 1.406, "bulk_modulus_gpa": null, "shear_modulus_gpa": null, "electronic_dielectric_constant": 6.787, "hse06_gap_between_levels_at_gamma_ev": 1.231, "failures": [], "structure_from_the_learned_potential": {"cubic_cell_side_angstrom": 14.358, "positions_angstrom": {"As": [[7.626, 4.69, 4.053], [9.322, 6.592, 9.652], [13.158, 5.51, 13.695], [0.548, 7.566, 7.275], [10.926, 13.857, 10.424], [5.928, 8.927, 13.095], [9.993, 3.928, 11.965], [5.923, 12.491, 12.938], [8.053, 11.137, 9.846], [4.068, 0.425, 9.418], [1.302, 4.997, 3.779], [11.452, 6.849, 5.917], [5.212, 5.499, 4.508], [13.738, 0.678, 4.911]], "Se": [[4.445, 8.643, 2.962], [5.321, 10.769, 0.184], [4.424, 11.481, 11.338], [0.411, 9.14, 13.935], [3.733, 7.976, 13.397], [2.607, 6.161, 5.303], [6.707, 3.504, 7.472], [9.603, 8.133, 11.456], [6.985, 7.439, 0.299], [10.566, 7.121, 2.581], [14.032, 2.678, 6.202], [12.367, 12.154, 9.536], [3.498, 2.204, 6.146], [2.843, 14.23, 3.225], [4.794, 4.725, 7.928], [14.014, 1.945, 2.897], [5.247, 3.176, 11.59], [6.825, 14.276, 6.882], [5.07, 12.517, 9.343], [12.573, 11.581, 5.959], [8.874, 8.782, 0.551], [4.513, 10.84, 3.647], [13.645, 7.575, 5.263], [2.095, 2.763, 12.108], [1.044, 0.164, 14.321], [3.609, 14.299, 5.421], [8.344, 12.202, 1.688], [3.399, 10.79, 5.732], [8.371, 14.33, 8.613], [9.441, 4.967, 14.057], [10.592, 0.64, 2.911], [8.059, 5.032, 10.985], [1.58, 12.544, 9.057], [10.165, 9.949, 10.083], [3.475, 3.543, 10.135], [11.693, 1.259, 8.939], [0.816, 11.212, 12.906], [7.536, 7.674, 8.38], [14.293, 2.877, 11.27], [8.303, 10.04, 2.506], [10.812, 3.681, 1.142], [11.971, 14.169, 12.55], [3.305, 7.361, 9.71], [13.298, 8.972, 8.408], [7.097, 2.348, 4.152], [12.031, 8.959, 2.165], [10.624, 12.867, 1.866], [1.095, 5.65, 0.089], [3.703, 6.263, 11.849], [12.442, 9.004, 14.185], [14.287, 5.346, 7.968], [11.287, 0.701, 5.12], [1.392, 9.82, 5.078], [5.336, 1.592, 0.914], [9.512, 2.078, 8.552], [8.259, 4.926, 6.363], [4.641, 5.237, 2.191], [11.468, 5.427, 3.951], [13.525, 0.191, 1.402], [10.833, 10.532, 4.629], [1.564, 2.049, 7.454], [0.958, 6.772, 2.124], [13.944, 13.363, 8.21], [8.088, 11.673, 12.192], [2.1, 12.461, 0.102], [11.95, 5.373, 7.757], [6.175, 7.701, 4.293], [6.502, 9.238, 9.747], [7.362, 10.858, 5.54], [14.128, 8.566, 10.563], [8.824, 1.783, 12.11], [12.592, 3.198, 14.044], [14.284, 11.598, 4.416], [2.95, 3.667, 2.575], [13.781, 5.184, 11.379], [4.679, 13.875, 1.788], [9.964, 0.455, 13.656], [7.446, 1.85, 1.882], [2.048, 9.178, 10.374], [5.74, 0.906, 11.041], [2.069, 14.229, 10.662], [7.757, 13.102, 5.071], [9.408, 9.908, 6.355]]}}, "structure_relaxed_by_dft": {"cubic_cell_side_angstrom": 14.391, "positions_angstrom": {"As": [[7.523, 4.813, 3.583], [9.391, 6.117, 9.549], [12.508, 5.735, 14.005], [0.96, 7.664, 7.39], [10.704, 13.758, 10.395], [6.058, 8.896, 13.403], [9.276, 3.557, 11.906], [6.712, 12.362, 12.825], [8.725, 10.739, 10.066], [4.074, 0.092, 9.607], [1.43, 5.067, 3.77], [11.99, 6.505, 5.884], [5.251, 5.767, 4.326], [13.693, 0.553, 4.772]], "Se": [[5.141, 9.385, 3.243], [5.677, 10.995, 0.139], [5.071, 11.399, 11.324], [0.424, 9.215, 14.071], [3.783, 8.125, 13.685], [2.919, 6.551, 4.906], [7.258, 3.835, 6.835], [9.821, 7.508, 11.479], [6.824, 7.642, 0.932], [10.981, 6.75, 2.717], [13.782, 2.434, 6.25], [12.343, 12.052, 9.874], [3.116, 2.133, 6.327], [2.65, 14.203, 3.303], [5.268, 5.002, 6.759], [14.102, 1.987, 2.888], [4.958, 2.863, 11.628], [6.511, 0.387, 6.815], [5.437, 12.482, 9.272], [13.247, 11.656, 5.255], [8.961, 8.579, 1.162], [4.468, 11.107, 4.649], [14.058, 7.67, 5.38], [1.65, 3.369, 12.244], [1.333, 0.267, 14.186], [3.446, 14.337, 5.505], [8.585, 12.212, 1.79], [2.279, 10.457, 5.3], [7.758, 0.527, 8.816], [8.585, 4.932, 13.755], [10.632, 0.736, 2.658], [7.662, 4.811, 10.631], [1.326, 12.166, 8.761], [10.694, 9.338, 10.288], [3.148, 3.539, 10.342], [11.453, 0.862, 8.655], [0.793, 11.249, 13.017], [8.026, 7.6, 8.219], [13.855, 3.144, 11.561], [8.721, 10.177, 2.893], [9.743, 3.925, 1.165], [11.528, 0.549, 12.325], [3.611, 7.322, 10.048], [13.718, 8.965, 8.54], [7.026, 2.477, 3.827], [12.157, 8.831, 2.496], [10.83, 12.998, 1.673], [0.527, 5.661, 0.045], [3.871, 6.316, 12.266], [12.47, 9.278, 0.221], [0.513, 5.383, 8.033], [11.235, 0.601, 4.883], [1.329, 10.006, 3.239], [4.983, 1.426, 0.902], [9.464, 2.161, 8.716], [8.795, 5.131, 5.591], [4.621, 5.233, 1.915], [12.233, 5.114, 3.902], [13.73, 0.612, 1.0], [11.54, 10.069, 5.827], [1.193, 1.787, 7.617], [0.907, 6.758, 2.066], [13.672, 13.118, 8.207], [8.681, 11.009, 12.464], [2.137, 12.491, 0.158], [12.576, 5.398, 7.952], [6.36, 7.914, 4.599], [6.987, 9.03, 9.738], [7.884, 11.451, 5.947], [0.185, 8.631, 10.706], [7.971, 1.535, 12.201], [11.902, 3.521, 0.319], [13.976, 11.64, 3.039], [3.022, 3.687, 2.591], [12.879, 5.29, 11.642], [4.553, 13.785, 2.03], [9.55, 0.45, 13.6], [7.184, 1.868, 1.544], [2.46, 9.252, 10.513], [4.512, 0.546, 11.92], [2.065, 13.549, 10.517], [7.723, 13.639, 5.14], [9.982, 11.342, 7.029]]}}, "structure_as_vasp_had_left_it": {"cubic_cell_side_angstrom": 14.412, "positions_angstrom": {"As": [[7.506, 4.662, 3.941], [9.245, 6.211, 9.807], [13.038, 5.626, 13.919], [0.74, 7.738, 7.188], [10.789, 13.771, 10.245], [6.038, 8.87, 13.315], [9.61, 3.717, 12.234], [6.561, 12.383, 13.003], [8.421, 10.875, 9.999], [4.16, 0.183, 9.681], [1.307, 5.085, 3.727], [11.625, 6.751, 5.972], [5.156, 5.648, 4.483], [13.716, 0.663, 4.886]], "Se": [[4.952, 9.134, 3.205], [5.581, 10.857, 0.212], [4.909, 11.474, 11.49], [0.512, 9.169, 13.906], [3.744, 8.084, 13.398], [2.769, 6.403, 5.072], [6.962, 3.838, 7.322], [9.888, 7.827, 11.474], [6.797, 7.401, 0.655], [10.833, 6.84, 2.703], [13.997, 2.679, 6.172], [12.381, 12.212, 9.334], [3.353, 2.028, 6.194], [2.727, 14.275, 3.163], [4.983, 4.988, 6.974], [13.93, 1.927, 2.85], [5.114, 3.043, 11.443], [6.598, 0.208, 7.042], [5.381, 12.492, 9.417], [12.916, 11.687, 5.464], [8.867, 8.473, 0.926], [4.618, 11.025, 4.503], [13.673, 7.875, 5.328], [1.671, 3.102, 12.012], [1.065, 0.168, 14.304], [3.391, 14.2, 5.403], [8.492, 12.085, 1.801], [2.6, 10.462, 5.626], [7.725, 0.567, 9.103], [9.445, 4.86, 14.35], [10.6, 0.512, 2.888], [7.822, 5.124, 11.441], [1.472, 12.507, 8.755], [10.475, 9.584, 10.035], [3.219, 3.525, 10.19], [11.38, 1.075, 8.658], [0.906, 11.237, 12.915], [7.701, 7.504, 8.473], [13.982, 3.345, 11.123], [8.469, 9.949, 2.741], [10.881, 3.52, 1.248], [11.754, 0.299, 12.251], [3.487, 7.311, 9.715], [13.72, 9.237, 8.38], [7.078, 2.313, 4.121], [12.109, 8.841, 2.21], [10.75, 12.786, 1.866], [1.009, 5.802, 14.395], [3.825, 6.306, 11.934], [12.554, 9.142, 14.33], [0.186, 5.517, 7.948], [11.25, 0.606, 5.111], [1.323, 9.935, 3.764], [5.231, 1.611, 0.992], [9.332, 2.269, 8.887], [8.561, 5.041, 6.048], [4.579, 5.251, 2.062], [11.85, 5.219, 4.095], [13.544, 0.234, 1.247], [10.972, 10.516, 4.624], [1.411, 1.991, 7.499], [0.923, 6.842, 2.064], [13.921, 13.556, 8.098], [8.589, 11.217, 12.385], [2.107, 12.501, 0.111], [12.273, 5.667, 8.027], [6.305, 7.776, 4.556], [6.734, 9.072, 9.89], [7.669, 11.096, 5.99], [0.199, 8.919, 10.534], [8.262, 1.711, 12.495], [12.668, 3.259, 14.143], [14.227, 11.759, 3.56], [2.931, 3.702, 2.584], [13.383, 5.596, 11.513], [4.641, 13.915, 1.87], [9.834, 0.351, 13.609], [7.393, 1.865, 1.829], [2.507, 9.326, 10.202], [4.78, 0.736, 11.933], [2.123, 13.776, 10.623], [7.874, 13.392, 5.515], [9.804, 10.32, 6.65]]}}, "notes_on_the_results": {"why_null": "Values of youngs_modulus_gpa, bulk_modulus_gpa and shear_modulus_gpa that aren't known to be sound are left out."}, "run_times": ["melt and quench on a learned NEP in LAMMPS, and an anneal on PET-MAD-S 1.6, 6 runs (97 to 104 atoms): 1,204 to 1,618 s each on 4 vCPUs (AMD EPYC).", "r²SCAN+rVV10 relaxation in our DFT code, 6 runs (97 to 104 atoms): 101 to 663 s each on 8 vCPUs (AMD EPYC).", "r²SCAN optical spectrum and HSE06 levels in our DFT code, 6 runs (97 to 104 atoms): 113 to 352 s each on 16 vCPUs (AMD EPYC, Intel Xeon)."]}